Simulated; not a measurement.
{"formula": "C14H20CoCuN4O12", "space_group": "P-1", "property": "band gap", "method": {"name": "HSE06, without phonons or spin–orbit coupling", "program": "dft", "known_error": "In our tests on 44 magnetic insulators of 3d metals, HSE06 missed the measured gap, mostly an edge of absorption, by 0.7 eV on average, and was usually too wide."}, "notes": ["The least direct gap is taken within one spin.", "HSE06's band edges were sought on its k-mesh, at points where the ground state's bands lie at or near their edges, and where its own levels pointed to a narrower gap. So a place that symmetry doesn't fix is usually taken from those bands, and is only rough.", "Coordinates of k are in the reciprocal axes of the conventional cell.", "The remaining notes are on the crystal's structure and ground state.", "r²SCAN binds monovalent Cu in oxides too weakly against divalent Cu and the metal, by about 0.1 eV for each Cu atom in our test against measurement. So it makes Cu₂O unstable against CuO and Cu, though the real one is stable.", "r²SCAN+rVV10 can choose the wrong magnetic order, or give one to a crystal that really has none."], "caution": "The crystal's structure or ground state is in some doubt; see the notes after the results.", "values": {"band_gap_eV": 2.45, "gap_type": "indirect", "valence_top_at": "zone-boundary point k = (0.5, 0, 0)", "conduction_bottom_at": "near k = (−0.29, 0.02, 0.38)", "least_direct_gap_eV": 2.52, "least_direct_gap_at": "near k = (0.33, 0, 0)"}, "structure": {"cell": {"a": 7.031, "b": 8.321, "c": 9.216, "alpha": 103.3, "beta": 105.87, "gamma": 108.16}, "sites": [["N", "2i", -0.0047, 0.7502, 0.9536], ["N", "2i", 0.3152, 0.1204, 0.0411], ["H", "2i", -0.0042, 0.707, 0.8408], ["H", "2i", 0.1288, 0.7518, 0.0337], ["H", "2i", 0.1791, 0.3498, 0.9132], ["H", "2i", 0.2464, 0.5119, 0.1027], ["H", "2i", 0.2711, 0.3684, 0.4364], ["H", "2i", 0.3257, 0.553, 0.4067], ["H", "2i", 0.3341, 0.0911, 0.9338], ["H", "2i", 0.4072, 0.0739, 0.1125], ["H", "2i", 0.4241, 0.3479, 0.243], ["H", "2i", 0.4653, 0.6086, 0.9005], ["Cu", "1a", 0, 0, 0], ["Co", "1g", 0, 0.5, 0.5], ["C", "2i", 0.1052, 0.8218, 0.438], ["C", "2i", 0.1513, 0.9859, 0.3965], ["C", "2i", 0.2055, 0.3698, 0.0396], ["C", "2i", 0.2562, 0.8647, 0.5983], ["C", "2i", 0.3433, 0.1262, 0.5328], ["C", "2i", 0.387, 0.3173, 0.1144], ["C", "2i", 0.4072, 0.053, 0.66], ["O", "2i", 0.0396, 0.3331, 0.6402], ["O", "2i", 0.0503, 0.0097, 0.2762], ["O", "2i", 0.2046, 0.4472, 0.3979], ["O", "2i", 0.2466, 0.7503, 0.6671], ["O", "2i", 0.43, 0.2841, 0.538], ["O", "2i", 0.4456, 0.8654, 0.2054]], "relaxed_in": "r²SCAN+rVV10", "starting_structure": "a measured one from the Crystallography Open Database"}, "ground_state": {"method": "r²SCAN+rVV10", "program": "dft", "energy_above_hull_meV_per_atom": 202, "band_gap_eV": 1.21, "magnetic_order": "ferrimagnetic", "kind_of_order_is_decided_in_this_method": false}, "notes_on_the_results": {"notes": ["Both edges belong to the minority spin.", "The remaining notes are on the crystal's structure and ground state.", "The magnetic order is undecided, since the lowest states are too close to rank with confidence."]}, "run_times": {"this_property": ["HSE06 single point with band energies (52 atoms, 18 k-points, bands at 9 k-points, spin-polarised): 4.5 min on 16 vCPUs (AMD EPYC)."]}}